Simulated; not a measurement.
{"formula": "Ca3CuAu", "space_group": "C2/m", "property": "orbital make-up of the electronic states", "method": {"name": "r²SCAN, with Löwdin's projections of the states", "program": "our DFT code", "known_error": "In our tests on 61 crystals, our DFT code and VASP agreed within 0.05 eV on a centre and 1 point on a share nine times in ten, but another choice of orbitals often changes a share by 10 to 60% of itself, and typically moves a centre by 0.1 eV, or by 0.3 for an early metal's d and 0.7 for a metal's p."}, "notes": ["Our DFT code projects the states on free atoms' orbitals, made orthogonal by Löwdin's method, and our own script averages over energy, so counts and shares are approximate.", "A shell's centre is the mean energy of the middle 80% of its filled states, over all its element's atoms, and its marks are the means around their 10% and 90% points. Its count includes its share of the bonds, so a formally empty shell has one too.", "Energies are from the Fermi level, and states are counted down to −12 eV. A shell may have gaps between its marks, so its centre is a mean and needn't be a level. Weight in a distant band can pull a mark far out, and the centre too.", "Densities of states are of both spins, and are converged to about 5%, except beside narrow peaks and in dips. Those at the Fermi level are averaged over about 0.1 eV, so beside a steep edge they take in its tail.", "The empty d shell of Ca is projected on for the shares, and not for the counts.", "The d shell of Ca is wide enough to take in part of the neighbours' states, so its weight at the Fermi level can be too high.", "These states are calculated without spin–orbit coupling, which would split Au 5d."], "caution": "Some of these results are doubtful; see the notes after them.", "structure": {"cell": {"a": 15.885, "b": 4.118, "c": 8.386, "beta": 90.14}, "sites": [["Ca", "4i", 0.0523, 0, 0.182], ["Ca", "4i", 0.2396, 0, 0.8183], ["Ca", "4i", 0.3948, 0, 0.4322], ["Cu", "4i", 0.217, 0, 0.4479], ["Au", "4i", 0.4006, 0, 0.0708]], "relaxed_in": "r²SCAN", "starting_structure": "a calculated one from the Alexandria database"}, "values": {"filled_shells": {"Cu 3d": {"electrons_per_atom": 9.9, "centre_eV": -3.12, "lower_mark_eV": -3.7, "upper_mark_eV": -2.5}, "Au 5d": {"electrons_per_atom": 9.9, "centre_eV": -4.73, "lower_mark_eV": -5.0, "upper_mark_eV": -4.3}}, "states_at_the_fermi_level_per_eV_per_atom": 0.69, "mean_states_per_eV_per_atom_in_ranges_from_the_fermi_level": {"−1.5 to 0 eV": 0.44, "−0.3 to 0 eV": 0.56, "0 to 0.3 eV": 0.73, "0 to 1.5 eV": 0.86}, "shares_at_the_fermi_level_percent": {"Ca 3d": 51, "Cu 3d": 2, "Au 5d": 1, "the rest": 47}, "states_at_the_fermi_level_per_eV_per_atom_of_its_element": {"Ca 3d": 0.58, "Cu 3d": 0.055, "Au 5d": 0.035}}, "ground_state": {"method": "r²SCAN", "program": "our DFT code", "energy_above_hull_meV_per_atom": 52, "magnetic_order": "none"}, "notes_on_the_results": {"notes": ["Within 1.5 eV of the Fermi level the density of states, per eV and atom and averaged over about 0.1 eV, is highest (1.18) at +1.40 eV. Within 1.5 eV of the Fermi level it is lowest (0.35) at −0.80 eV.", "The rest of the states lies in shells that aren't named, such as most elements' outer s, or in no orbital, as between the atoms. At the Fermi level it is so large that the named shells are a poor description. Most metals' empty p shells aren't projected on, so their neighbours' counts and shares take in part of that weight."]}, "run_times": {"this_property": ["Our DFT code, r²SCAN single point with density of states, 2 runs (10 atoms, 405 k-points, 2,312-point k-mesh for the density of states): 78 s to 1.8 min each on 16 vCPUs (Intel Xeon).", "Of these, the runs added for the analysis of the shells (methods run: r²SCAN) used 29 vCPU-minutes.", "Of these, the runs added for the analysis of the Fermi level (methods run: r²SCAN) used 21 vCPU-minutes.", "A calculation may also rest on runs that weren't added for it."]}}